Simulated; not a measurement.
{"formula": "TlMnVSe3", "space_group": "Cmcm", "property": "altermagnetism and spin splitting", "method": {"name": "r²SCAN", "program": "dft", "known_error": "Its classing of a given order agreed with a second analysis for all 137 antiferromagnets in our tests, so it is as sure as the calculated order and structure."}, "notes": ["In the calculated order, spins are opposed in all of the Mn–V pairs at 3.21 Å and in none of the Mn–Mn pairs at 3.73 Å. The real crystal's pattern can be another.", "The values leave out spin–orbit coupling.", "The remaining notes are on the crystal's structure and ground state.", "Without a U, r²SCAN can turn an insulating sulfide or selenide with moments into a metal, as r²SCAN did GaV₄S₈ in our tests, though most such metals had no gap in HSE06 either.", "r²SCAN can give a metal moments that are too large, or that the real one lacks, and can choose the wrong order."], "structure": {"cell": {"a": 3.733, "b": 14.848, "c": 10.165}, "sites": [["Tl", "4c", 0, 0.251, 0.25], ["Mn", "4c", 0, 0.5422, 0.25], ["V", "4a", 0, 0, 0], ["Se", "4c", 0, 0.9343, 0.25], ["Se", "8f", 0, 0.3793, 0.539]], "relaxed_in": "r²SCAN", "starting_structure": "a calculated one from the Alexandria database"}, "values": {"is_altermagnet": false, "largest_spin_moment_within_a_sphere_μB": 3.94, "best_other_order_less_best_altermagnet_meV_per_magnetic_atom": -75}, "ground_state": {"method": "r²SCAN", "program": "dft", "energy_above_hull_meV_per_atom": 57, "magnetic_order": "antiferromagnetic"}, "notes_on_the_results": {"notes": ["It isn't an altermagnet, since a translation takes one spin's atoms to the other's, which makes the two spins' bands the same at every k-point. Of the orders that were searched, the best altermagnet lies 75 meV per Mn or V atom higher. That compares the best order of each sort on the structure and k-points of the search's rougher runs, and so leaves out what each gains by relaxing."]}}